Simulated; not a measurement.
{"formula": "Ta6S", "space_group": "P-1", "property": "pair of antisites", "of": {"defect": "S and Ta on each other's sites", "charge": 0}, "method": {"name": "r²SCAN supercell, relaxed in a fixed cell", "program": "dft", "known_error": "It wasn't checked against measurement; in seven tests a larger cell changed it by up to 0.34 eV, and may change it by more where the two atoms aren't neighbours or leave their sites."}, "notes": ["Two nearby atoms of unlike elements, from among S and Ta, were exchanged in a supercell of 56 atoms that repeats every 9.8 Å, and all atoms were relaxed in the fixed cell.", "An element's sites are numbered in the order in which the structure lists them.", "The values leave out spin–orbit coupling."], "values": {"energy_to_exchange_two_nearby_atoms_eV": 2.49}, "structure": {"cell": {"a": 5.246, "b": 7.547, "c": 7.548, "alpha": 113.9, "beta": 98.35, "gamma": 109.03}, "sites": [["Ta", "1a", 0, 0, 0], ["Ta", "1d", 0.5, 0, 0], ["Ta", "2i", 0.0022, 0.3707, 0.2949], ["Ta", "2i", 0.1498, 0.721, 0.1501], ["Ta", "2i", 0.2283, 0.0641, 0.6911], ["Ta", "2i", 0.441, 0.2262, 0.4092], ["Ta", "2i", 0.4719, 0.4248, 0.1362], ["S", "2i", 0.0733, 0.3001, 0.585]], "relaxed_in": "r²SCAN", "starting_structure": "a measured one from the Crystallography Open Database"}, "ground_state": {"method": "r²SCAN", "program": "dft", "energy_above_hull_meV_per_atom": 0, "magnetic_order": "none"}, "notes_on_the_results": {"notes": ["The cheapest pair that stays exchanged is S–Ta3 (2.46 Å), whose exchange takes 2.49 eV.", "The mean distance to the atoms that were nearest to each site goes from 2.49 to 2.83 Å with Ta on S's site (1 S and 6 Ta, which end at 2.41 to 3.29 Å) and from 2.46 to 2.62 Å with S on Ta3's site (1 Ta and 1 S, which end at 2.41 to 2.84 Å). The distances that shorten by 0.4 Å or more, to under 3.6 Å, are 1 S–Ta from 3.06 to 2.35 Å, 1 Ta–Ta from 3.95 to 3.08 Å, 1 Ta–Ta from 3.63 to 3.16 Å, 1 S–Ta from 3.17 to 2.56 Å, 1 Ta–Ta from 4.16 to 3.37 Å, 1 S–Ta from 3.16 to 2.73 Å and 2 more, which may include new bonds. Besides, 1 S and 1 Ta move by 1.0 to 1.1 Å.", "A learned potential (PET-OMat) gave DFT its first guesses, and found no other low minimum by pushing the atoms around this pair, leaving aside any in which it goes back. Also relaxed: S–Ta7 (3.95 Å), 3.04 eV higher; S–Ta4 (4.02 Å), 3.06 eV higher; S–Ta7 (4.36 Å), 3.10 eV higher; S–Ta4 (4.35 Å), 3.43 eV higher; S–Ta4 (4.47 Å), 3.57 eV higher. S–Ta5 (2.44 Å), S–Ta7 (2.49 Å), S–Ta4 (2.49 Å) and S–Ta7 (4.48 Å) don't count, since on relaxing one of the two atoms goes back to its own site, or to another site of its element, or a like atom takes the site that it left. Further pairs were relaxed only with that potential, which puts S–Ta6 (2.58 Å), S–Ta5 (2.53 Å), S–Ta1 (3.95 Å) and 3 more higher, though it can misrank them. The relaxation kept any symmetry that the pair has, which may be all that stops its atoms from going back."]}, "run_times": {"this_property": ["The learned potential PET-OMat, relaxations of a supercell with an antisite pair, 2 runs (56 atoms): 28 s (10 defect positions) and 42 s (6 defect positions) on 16 vCPUs (Intel Xeon).", "r²SCAN relaxation in a fixed cell, 12 runs (56 atoms, 18 k-points): from 64 s (5 steps) to 2.5 min (13 steps) on 16 vCPUs (AMD EPYC), summing to 19 min.", "r²SCAN single point, 25 runs: from 64 s (14 atoms, 672 k-points) to 4.1 min (56 atoms, 168 k-points) on 16 vCPUs (AMD EPYC), summing to 46 min.", "r²SCAN single point (14 atoms, 72 k-points): 14 s on 4 vCPUs (AMD EPYC).", "Together these used 18 vCPU-hours.", "Its runs, timed or not, include those on the perfect crystal."]}}